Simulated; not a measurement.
{"formula": "BaCaRh2Ge2", "space_group": "P4mm", "property": "electric field gradients and quadrupole couplings", "method": {"name": "r²SCAN+rVV10", "program": "dft", "known_error": "In our tests on 74 crystals, 83 quadrupole couplings of various elements lay typically 10% from the measured ones, and within 25% four times in five, though small ones can be far off."}, "notes": ["The gradients are for atoms at rest. Vzz is the tensor's principal value of largest size. A coupling is the size of eQVzz/h, for the isotope's tabulated quadrupole moment Q (Stone, IAEA, INDC(NDS)-0833, 2021). A site's number counts its element's sites in the structure's order."], "caution": "Some of these results are doubtful; see the notes after them.", "values": {"sites": {"Ba": {"Vzz_1e21_V_per_m2": -11.1, "asymmetry": 0.0, "Vzz_axis": "along c", "isotope": "137Ba", "quadrupole_coupling_size_MHz": 63.5, "highest_NQR_line_MHz": 31.7}, "Ca": {"Vzz_1e21_V_per_m2": -0.72, "asymmetry": 0.0, "isotope": "43Ca", "quadrupole_coupling_size_MHz": 0.706, "highest_NQR_line_MHz": 0.151}, "Rh": {"Vzz_1e21_V_per_m2": 1.16, "asymmetry": 0.92}, "Ge1": {"Vzz_1e21_V_per_m2": -0.44, "asymmetry": 0.0, "isotope": "73Ge", "quadrupole_coupling_size_MHz": 2.09, "highest_NQR_line_MHz": 0.349}, "Ge2": {"Vzz_1e21_V_per_m2": 0.22, "asymmetry": 0.0, "isotope": "73Ge", "quadrupole_coupling_size_MHz": 1.02, "highest_NQR_line_MHz": 0.17}}}, "structure": {"cell": {"a": 4.153, "c": 8.31}, "sites": [["Ba", "1a", 0, 0, 0], ["Ca", "1b", 0.5, 0.5, 0.3803], ["Rh", "2c", 0.5, 0, 0.6519], ["Ge", "1a", 0, 0, 0.489], ["Ge", "1b", 0.5, 0.5, 0.8097]], "relaxed_in": "r²SCAN+rVV10", "starting_structure": "a calculated one from the Open Quantum Materials Database"}, "ground_state": {"method": "r²SCAN+rVV10", "program": "dft", "energy_above_hull_meV_per_atom": 24, "magnetic_order": "none"}, "notes_on_the_results": {"notes": ["At Ca, Rh, Ge1 and Ge2, a coarser mesh of k-points may change the gradient by up to a quarter, or by 0.04 × 10²¹ V/m² where it is small.", "Where the asymmetry is near 1, Vzz's sign and axis say little."]}, "run_times": {"this_property": ["r²SCAN+rVV10 single point with electric field gradients (6 atoms, 2,744 k-points): 12 s on 16 vCPUs (AMD EPYC).", "r²SCAN+rVV10 single point with electric field gradients (6 atoms, 1,280 k-points): 30 s on 4 vCPUs (AMD EPYC).", "Together these used 5.2 vCPU-minutes."]}}